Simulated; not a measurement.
{"formula": "Ba7Pd4Au", "space_group": "Cm", "property": "electric field gradients and quadrupole couplings", "method": {"name": "r²SCAN", "program": "our DFT code", "known_error": "These runs use's own PAW data, which differ from the ground state's."}, "notes": ["The gradients are for atoms at rest. Vzz is the tensor's principal value of largest size. A coupling is the size of eQVzz/h, for the isotope's tabulated quadrupole moment Q (Stone, IAEA, INDC(NDS)-0833, 2021). A site's number counts its element's sites in the structure's order.", "Spin–orbit coupling is left out, which can move the gradients at and beside Au. In our tests it moved some heavy elements' by next to nothing, and Bi's in Bi₂Se₃ by over half."], "structure": {"cell": {"a": 15.221, "b": 4.478, "c": 13.697, "beta": 104.9}, "sites": [["Ba", "2a", 0, 0, 0], ["Ba", "2a", 0.0807, 0, 0.5755], ["Ba", "2a", 0.2914, 0, 0.43], ["Ba", "2a", 0.3876, 0, 0.7339], ["Ba", "2a", 0.5394, 0, 0.2792], ["Ba", "2a", 0.6973, 0, 0.8373], ["Ba", "2a", 0.7754, 0, 0.1397], ["Pd", "2a", 0.0427, 0, 0.7882], ["Pd", "2a", 0.1552, 0, 0.2106], ["Pd", "2a", 0.3462, 0, 0.9747], ["Pd", "2a", 0.7361, 0, 0.6014], ["Au", "2a", 0.9197, 0, 0.3619]], "relaxed_in": "r²SCAN", "starting_structure": "a calculated one from the Alexandria database"}, "values": {"sites": {"Ba1": {"Vzz_1e21_V_per_m2": -3.76, "asymmetry": 0.39, "isotope": "137Ba", "quadrupole_coupling_size_MHz": 21.5, "highest_NQR_line_MHz": 11.0}, "Ba2": {"Vzz_1e21_V_per_m2": -3.93, "asymmetry": 0.24, "isotope": "137Ba", "quadrupole_coupling_size_MHz": 22.4, "highest_NQR_line_MHz": 11.3}, "Ba3": {"Vzz_1e21_V_per_m2": 5.15, "asymmetry": 0.27, "isotope": "137Ba", "quadrupole_coupling_size_MHz": 29.4, "highest_NQR_line_MHz": 14.9}, "Ba4": {"Vzz_1e21_V_per_m2": 6.67, "asymmetry": 0.15, "isotope": "137Ba", "quadrupole_coupling_size_MHz": 38.1, "highest_NQR_line_MHz": 19.1}, "Ba5": {"Vzz_1e21_V_per_m2": 8.73, "asymmetry": 0.24, "isotope": "137Ba", "quadrupole_coupling_size_MHz": 49.8, "highest_NQR_line_MHz": 25.2}, "Ba6": {"Vzz_1e21_V_per_m2": 6.96, "asymmetry": 0.1, "isotope": "137Ba", "quadrupole_coupling_size_MHz": 39.7, "highest_NQR_line_MHz": 19.9}, "Ba7": {"Vzz_1e21_V_per_m2": 6.73, "asymmetry": 0.11, "isotope": "137Ba", "quadrupole_coupling_size_MHz": 38.4, "highest_NQR_line_MHz": 19.2}, "Pd1": {"Vzz_1e21_V_per_m2": 4.22, "asymmetry": 0.05, "isotope": "105Pd", "quadrupole_coupling_size_MHz": 67.3, "highest_NQR_line_MHz": 20.2}, "Pd2": {"Vzz_1e21_V_per_m2": 1.43, "asymmetry": 0.76, "isotope": "105Pd", "quadrupole_coupling_size_MHz": 22.8, "highest_NQR_line_MHz": 6.28}, "Pd3": {"Vzz_1e21_V_per_m2": -4.16, "asymmetry": 0.54, "isotope": "105Pd", "quadrupole_coupling_size_MHz": 66.4, "highest_NQR_line_MHz": 18.9}, "Pd4": {"Vzz_1e21_V_per_m2": -3.47, "asymmetry": 0.79, "isotope": "105Pd", "quadrupole_coupling_size_MHz": 55.3, "highest_NQR_line_MHz": 15.1}, "Au": {"Vzz_1e21_V_per_m2": 8.37, "asymmetry": 0.45, "Vzz_axis": "along a", "isotope": "197Au", "quadrupole_coupling_size_MHz": 111, "highest_NQR_line_MHz": 57.1}}}, "ground_state": {"method": "r²SCAN", "program": "our DFT code", "energy_above_hull_meV_per_atom": 40, "magnetic_order": "none"}, "notes_on_the_results": {"notes": ["By Löwdin's projections in our DFT code, Au's d orbitals hold 9.71 electrons, and dxy + dx²−y² − (dxz + dyz)/2 − dz² is +0.01, with z along the axis of Vzz. These counts move charge from anions to cations, so they compare only between sites with like neighbours, and to about 0.03 electron. A positive imbalance makes Vzz more positive, but uneven p orbitals, which aren't counted, often outweigh it.", "The gradient at Pd1, Pd2, Pd3 and Pd4 is what is left of large parts that cancel. In our repeats of gradients over 0.3 × 10²¹ V/m² that passed our other checks, our DFT code's and VASP's sizes differed by over a quarter at 3 of 36 sites of Pd.", "The gradient at Au is less sure than the known error says. Those of linear gold(I) were 11 to 38% too small, and those of square-planar gold(III) up to 1.9 mm/s off, most of all where the measured one is near zero.", "At Ba1, Ba2, Ba3, Ba4, Ba5, Ba6, Ba7, Pd1, Pd2, Pd3 and Pd4, a coarser mesh of k-points may change the gradient by up to a quarter, or by 0.04 × 10²¹ V/m² where it is small."]}, "run_times": {"this_property": ["Our DFT code, r²SCAN single point with electric field gradients (12 atoms, 540 k-points): 2.9 min on 16 vCPUs (Intel Xeon).", "Our DFT code, r²SCAN single point with electric field gradients on a coarser k-mesh as a check (12 atoms, 225 k-points): 2.8 min on 4 vCPUs (Intel Xeon).", "Our DFT code, r²SCAN single point (12 atoms, 225 k-points): 56 s on 16 vCPUs (AMD EPYC).", "Together these used 73 vCPU-minutes."]}}